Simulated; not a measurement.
{"series": "Reduction of Sn(IV) with 2 × L, at a net charge of 0, to Sn(II), with no proton", "what_changes": "the ligand L", "about": "These values are gathered from the members' own records, and the series may have further members that aren't given here. A pair of members is compared in the methods that have both. The methods disagree on it if two put it in opposite orders, each by more than any stated margin, and it's otherwise too close to tell if one is within that margin. Signs are counted likewise. A percentage is null where the mean size is within the margin. Agreement between methods doesn't show that they're right.", "quantities": [{"quantity": "standard potential against the hydrogen electrode, in V, with no outer waters", "methods_and_checks": ["Single points in def2-TZVPD and SMD water, with any CCSD(T) in a local approximation (DLPNO) and near its basis limit, on B3LYP-D4's structures and vibrations of the lowest forms that a learned potential proposed, at 25 °C. Each species' form was chosen by ωB97M-V, allowing for outer waters, and so needn't be its lowest without them, or in another method. Against 76 potentials that were measured, or follow from measured constants, ωB97M-V's values with no outer waters were 0.47 V off on average (83% of their mean size), with a mean error of +0.43. The other methods' average misses were: PBE0-D3(BJ) 0.36, r²SCAN-D4 0.27, LC-ωPBE-D3(BJ) 0.44, CCSD(T) 0.29 (on 12). Between like-charged cases that differ only in the ion or the ligand, the 104 changes were off by 29% of their measured mean size, and 99% of the 83 of 0.2 V or more had the right sign. Within one oxidation state, the 46 changes were off by 18% of their measured mean size, and 100% of the 35 of 0.2 V or more had the right sign. The check of ωB97M-V, whose marks were 0.3 V, 50% and 85%, was missed."], "members": [{"member": "chloride", "note": "[SnCl₂(OH)₂(H₂O)₂] + 2 e⁻ ⇌ [SnCl₂(OH)₂]²⁻ + 2 H₂O.", "ωB97M-V": -0.04, "PBE0-D3(BJ)": -0.15, "r²SCAN-D4": -0.22, "LC-ωPBE-D3(BJ)": -0.3, "CCSD(T)": -0.2}, {"member": "fluoride", "note": "[SnF₂(OH)₂(H₂O)₂] + 2 e⁻ ⇌ [SnF₂(OH)₂]²⁻ + 2 H₂O.", "ωB97M-V": -0.33, "PBE0-D3(BJ)": -0.44, "r²SCAN-D4": -0.52, "LC-ωPBE-D3(BJ)": -0.57, "CCSD(T)": -0.54}], "agreement": {"margin": 0.05, "all methods": {"on_each_member's_sign": {"agree": 1, "disagree": 0, "too_close_to_tell": 1}, "on_each_pair's_order": {"agree": 1, "disagree": 0}}, "PBE0-D3(BJ) against ωB97M-V": {"on_each_member's_sign": {"agree": 1, "disagree": 0, "too_close_to_tell": 1}, "on_each_pair's_order": {"agree": 1, "disagree": 0}, "mean_difference": -0.11, "mean_absolute_difference_as_percent_of_the_mean_size": 59.5, "mean_absolute_difference_in_changes_between_members_as_percent_of_their_mean_size": 0.0}, "r²SCAN-D4 against ωB97M-V": {"on_each_member's_sign": {"agree": 1, "disagree": 0, "too_close_to_tell": 1}, "on_each_pair's_order": {"agree": 1, "disagree": 0}, "mean_difference": -0.185, "mean_absolute_difference_as_percent_of_the_mean_size": 100.0, "mean_absolute_difference_in_changes_between_members_as_percent_of_their_mean_size": 3.4}, "LC-ωPBE-D3(BJ) against ωB97M-V": {"on_each_member's_sign": {"agree": 1, "disagree": 0, "too_close_to_tell": 1}, "on_each_pair's_order": {"agree": 1, "disagree": 0}, "mean_difference": -0.25, "mean_absolute_difference_as_percent_of_the_mean_size": 135.1, "mean_absolute_difference_in_changes_between_members_as_percent_of_their_mean_size": 6.9}, "CCSD(T) against ωB97M-V": {"on_each_member's_sign": {"agree": 1, "disagree": 0, "too_close_to_tell": 1}, "on_each_pair's_order": {"agree": 1, "disagree": 0}, "mean_difference": -0.185, "mean_absolute_difference_as_percent_of_the_mean_size": 100.0, "mean_absolute_difference_in_changes_between_members_as_percent_of_their_mean_size": 17.2}}}]}